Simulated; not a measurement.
{"formula": "BaSr2Al", "space_group": "P4/mmm", "property": "electric field gradients and quadrupole couplings", "method": {"name": "r²SCAN", "program": "dft", "known_error": "In our tests on 74 crystals, none a known magnet or with a U, 83 quadrupole couplings lay typically 10% from the measured ones, but small ones can be far off, and in four salts with nearly degenerate d orbitals Fe's Mössbauer splittings were mostly 1.6 to 3 times too large."}, "notes": ["The gradients are for atoms at rest. Vzz is the tensor's principal value of largest size. A coupling is the size of eQVzz/h, for the isotope's tabulated quadrupole moment Q (Stone, IAEA, INDC(NDS)-0833, 2021).", "The gradients are those of the magnetic state, whose order, uneven filling of the orbitals or slight distortion can give a site a gradient or an asymmetry that the structure's symmetry forbids. Where it makes a site's atoms differ, the largest is given. An NQR line leaves out the hyperfine field of that order, which would split it."], "caution": "Some of these results are doubtful; see the notes after them.", "values": {"sites": {"Ba": {"Vzz_1e21_V_per_m2": -6.66, "asymmetry": 0.0, "isotope": "137Ba", "quadrupole_coupling_size_MHz": 38.0, "highest_NQR_line_MHz": 19.0}, "Sr": {"Vzz_1e21_V_per_m2": null}, "Al": {"Vzz_1e21_V_per_m2": -1.1, "asymmetry": 0.0, "Vzz_axis": "along c", "isotope": "27Al", "quadrupole_coupling_size_MHz": 3.89, "highest_NQR_line_MHz": 1.17}}}, "structure": {"cell": {"a": 4.038, "c": 11.063}, "sites": [["Ba", "1a", 0, 0, 0], ["Sr", "2h", 0.5, 0.5, 0.3267], ["Al", "1b", 0, 0, 0.5]], "relaxed_in": "r²SCAN", "starting_structure": "a calculated one from the Alexandria database"}, "ground_state": {"method": "r²SCAN", "program": "dft", "energy_above_hull_meV_per_atom": 77, "magnetic_order": "antiferromagnetic"}, "notes_on_the_results": {"notes": ["In 10²¹ V/m², Vzz comes out as +0.08 (asymmetry 0.00) at Sr. That isn't given as a value, since it changes much with the k-points.", "At Al, a coarser mesh of k-points changes the gradient by 8%.", "By Löwdin's projections, Al's p orbital along the axis of Vzz holds 0.89 electrons, and the two across it 0.70 each on average. These counts move charge from anions to cations, so they compare only between sites with like neighbours, and to about 0.03 electron. In our tests an imbalance of under 0.2 electron followed the gradient poorly.", "At Ba, a coarser mesh of k-points may change the gradient by up to a quarter, or by 0.04 × 10²¹ V/m² where it is small.", "The remaining notes are on the crystal's structure and ground state.", "Only some starts reach its moments, and DFT often gives such a metal moments that the real one lacks, so this one's may not be real."]}, "run_times": {"this_property": ["r²SCAN single point with electric field gradients, 2 runs (8 atoms, spin-polarised): 32 s (484 k-points) and 53 s (1,200 k-points) on 16 vCPUs (Intel Xeon).", "r²SCAN single point (8 atoms, 288 k-points, spin-polarised): 31 s on 16 vCPUs (Intel Xeon).", "Together these used 31 vCPU-minutes."]}}